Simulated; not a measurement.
{"formula": "Gd3Au3Bi4", "space_group": "I-43d", "property": "phonon spectrum", "method": {"name": "harmonic phonons by finite displacements in r²SCAN+rVV10", "program": "The DFT code for the forces and phonopy 4.13 for the interpolation, with our own scripts for the force constants and sums", "known_error": "In our tests of r²SCAN on magnetic insulators, mostly with a U, the highest optical frequency at Γ, without any longitudinal shift, was typically 1% from the measured one and at worst 35% (17 crystals), and the entropy, which lacks the spins' part, up to 22% too low (4)."}, "notes": ["The force constants are from frozen waves at 6 distinct wavevectors, on a superlattice that is at least 17 Å across.", "Its magnetic state has less symmetry than its space group, as has any distortion that comes with it, which can split modes, and where it makes two kinds of one named point, the softer is listed.", "The LO–TO splitting is from Born charges and ε∞ found by perturbation theory with PBEsol, on the crystal as relaxed in PBEsol, so the longitudinal modes and the highest frequency are less sure than the rest.", "The sums over the modes are given whether or not the crystal survives to each temperature, and leave out anharmonicity, thermal expansion and the spins' part.", "An instability between the calculated wavevectors could be missed, as could a weak one to a uniform strain.", "The Debye temperature is that of a Debye spectrum with the same mean frequency, and can lie far from the usual one, which rests on the sound waves.", "The dispersion's lines are in the reciprocal axes of the conventional cell, and run from Γ up to the wave that doubles the primitive cell. A point with * is interpolated, which is least sure for the lowest branches, and can make a real mode imaginary. At ζ = 0 the longitudinal modes have their shift for that direction. The moments make some equivalent directions unlike. Each line is only one of those, and its indices don't say which.", "The vibrations are calculated without spin–orbit coupling, which can shift them with such heavy atoms.", "The remaining notes are on the crystal's structure and ground state.", "The ground state's band edges weren't searched for again with spin–orbit coupling, so its gap with that may be too wide. The ground state's two gaps alone don't show whether spin–orbit coupling has inverted the bands.", "Without spin–orbit coupling, the gap in r²SCAN+rVV10 of a compound of Pb, Bi or Po can be far wider than the real one, as it is in PbTe and Bi₂Te₃.", "With spin–orbit coupling a gap in r²SCAN+rVV10 is usually too narrow, unless the bands are inverted, so it needn't be nearer the real one than the gap without.", "r²SCAN+rVV10 can choose the wrong magnetic order, or give one to a crystal that really has none."], "values": {"has_imaginary_modes": false, "highest_frequency_cm-1": 149, "optical_frequencies_at_gamma_cm-1": [43, 43, 43, 44, 44, 44, 48, 48, 48, 50, 57, 57, 57, 61, 61, 72, 73, 73, 73, 74, 74, 84, 84, 84, 90, 90, 90, 90, 90, 90, 102, 102, 102, 102, 104, 104, 104, 105, 105, 105, 113, 113, 116, 116, 116, 118, 118, 118, 121, 121, 121, 126, 144, 144, 144, 148, 148], "frequencies_at_zone_boundary_cm-1": {"N": [34, 34, 36, 36, 44, 44, 46, 46, 50, 50, 54, 54, 55, 55, 57, 57, 60, 60, 71, 71, 72, 72, 78, 78, 82, 82, 83, 83, 87, 87, 87, 87, 91, 91, 96, 96, 97, 97, 104, 104, 108, 108, 110, 110, 113, 113, 117, 117, 118, 118, 120, 120, 121, 121, 139, 139, 145, 145, 148, 148], "H": [40, 40, 40, 40, 49, 49, 49, 49, 49, 49, 53, 53, 62, 62, 62, 62, 62, 62, 66, 66, 78, 78, 78, 78, 78, 78, 84, 84, 84, 84, 92, 92, 92, 92, 92, 92, 96, 96, 96, 96, 96, 96, 112, 112, 117, 117, 117, 117, 117, 117, 117, 117, 118, 118, 145, 145, 145, 145, 145, 145]}, "dispersion_cm-1": {"(ζ, 0, 0)": {"ζ = 0": [0, 0, 0, 43, 43, 43, 44, 44, 44, 48, 48, 49, 50, 57, 57, 57, 61, 61, 72, 73, 73, 73, 74, 74, 85, 85, 85, 90, 90, 90, 90, 90, 90, 102, 102, 102, 104, 104, 104, 104, 105, 105, 108, 113, 113, 116, 116, 116, 118, 118, 118, 121, 121, 121, 126, 144, 144, 144, 148, 148], "ζ = 1/2*": [27, 27, 42, 42, 45, 45, 45, 48, 50, 53, 53, 53, 53, 56, 56, 56, 57, 58, 72, 72, 72, 75, 76, 80, 80, 80, 84, 84, 87, 87, 88, 89, 91, 96, 96, 97, 100, 101, 102, 102, 102, 110, 110, 111, 111, 116, 116, 116, 117, 118, 118, 121, 121, 122, 135, 145, 145, 145, 146, 149], "ζ = 1": [40, 40, 40, 40, 49, 49, 49, 49, 49, 49, 53, 53, 62, 62, 62, 62, 62, 62, 66, 66, 78, 78, 78, 78, 78, 78, 84, 84, 84, 84, 92, 92, 92, 92, 92, 92, 96, 96, 96, 96, 96, 96, 112, 112, 117, 117, 117, 117, 117, 117, 117, 117, 118, 118, 145, 145, 145, 145, 145, 145]}, "(ζ, ζ, 0)": {"ζ = 0": [0, 0, 0, 43, 43, 43, 44, 44, 44, 48, 48, 49, 50, 57, 57, 57, 61, 61, 72, 73, 73, 73, 74, 74, 85, 85, 85, 90, 90, 90, 90, 90, 90, 102, 102, 102, 104, 104, 104, 104, 105, 105, 108, 113, 113, 116, 116, 116, 118, 118, 118, 121, 121, 121, 126, 144, 144, 144, 148, 148], "ζ = 1/4*": [19, 20, 36, 42, 42, 44, 44, 46, 46, 49, 51, 52, 53, 55, 56, 56, 58, 59, 72, 73, 73, 74, 76, 77, 82, 82, 85, 86, 87, 88, 89, 90, 90, 98, 99, 100, 100, 100, 103, 105, 106, 108, 109, 112, 114, 114, 117, 117, 117, 118, 119, 121, 121, 122, 131, 143, 144, 145, 148, 148], "ζ = 1/2": [34, 34, 36, 36, 44, 44, 46, 46, 50, 50, 54, 54, 55, 55, 57, 57, 60, 60, 71, 71, 72, 72, 78, 78, 82, 82, 83, 83, 87, 87, 87, 87, 91, 91, 96, 96, 97, 97, 104, 104, 108, 108, 110, 110, 113, 113, 117, 117, 118, 118, 120, 120, 121, 121, 139, 139, 145, 145, 148, 148]}, "(ζ, ζ, ζ)": {"ζ = 0": [0, 0, 0, 43, 43, 43, 44, 44, 44, 48, 48, 49, 50, 57, 57, 57, 61, 61, 72, 73, 73, 73, 74, 74, 85, 85, 85, 90, 90, 90, 90, 90, 90, 102, 102, 102, 104, 104, 104, 104, 105, 105, 108, 113, 113, 116, 116, 116, 118, 118, 118, 121, 121, 121, 126, 144, 144, 144, 148, 148], "ζ = 1/2*": [36, 36, 39, 39, 39, 39, 44, 44, 51, 51, 51, 51, 57, 57, 57, 57, 57, 57, 75, 75, 78, 78, 78, 78, 81, 81, 81, 81, 87, 87, 88, 88, 94, 94, 94, 94, 97, 97, 97, 97, 112, 112, 112, 112, 112, 112, 118, 118, 118, 118, 119, 119, 122, 122, 142, 142, 142, 142, 149, 149], "ζ = 1": [40, 40, 40, 40, 49, 49, 49, 49, 49, 49, 53, 53, 62, 62, 62, 62, 62, 62, 66, 66, 78, 78, 78, 78, 78, 78, 84, 84, 84, 84, 92, 92, 92, 92, 92, 92, 96, 96, 96, 96, 96, 96, 112, 112, 117, 117, 117, 117, 117, 117, 117, 117, 118, 118, 145, 145, 145, 145, 145, 145]}}, "density_of_states": {"bin_width_cm-1": 10, "percent_of_modes": [0, 0, 1, 4, 9, 15, 1, 10, 13, 10, 7, 16, 4, 1, 9]}, "mean_frequency_cm-1": 87, "mean_frequency_by_element_cm-1": {"Gd": 87, "Au": 85, "Bi": 89}, "debye_temperature_of_the_mean_frequency_K": 168, "widest_gap_cm-1": 0, "zero_point_energy_meV_per_atom": 16.3, "vibrational_free_energy_meV_per_atom": {"50 K": 15, "100 K": 6, "200 K": -27, "298 K": -72, "600 K": -254, "1000 K": -556}, "vibrational_entropy_J_per_K_mol_atoms": {"50 K": 9.9, "100 K": 22.9, "200 K": 38.9, "298 K": 48.6, "600 K": 65.9, "1000 K": 78.6}, "isochoric_heat_capacity_J_per_K_mol_atoms": {"50 K": 15.2, "100 K": 21.6, "200 K": 24.0, "298 K": 24.5, "600 K": 24.8, "1000 K": 24.9}, "isochoric_specific_heat_at_298_K_J_per_g_K": 0.129, "mean_on_site_force_constant_N_per_m": {"Gd": 75, "Au": 103, "Bi": 111}, "rms_displacement_along_one_axis_at_298_K_Å": {"Gd": 0.096, "Au": 0.101, "Bi": 0.088}, "rms_displacement_along_one_axis_at_0_K_Å": {"Gd": 0.037, "Au": 0.036, "Bi": 0.033}}, "structure": {"cell": {"a": 10.1}, "sites": [["Gd", "12a", 0.375, 0, 0.25], ["Au", "12b", 0.875, 0, 0.25], ["Bi", "16c", 0.0901, 0.0901, 0.0901]], "relaxed_in": "r²SCAN+rVV10", "starting_structure": "a calculated one from the Open Quantum Materials Database"}, "ground_state": {"method": "r²SCAN+rVV10", "program": "dft", "energy_above_hull_meV_per_atom": 0, "magnetic_order": "antiferromagnetic"}, "notes_on_the_results": {"notes": ["The optical frequencies at Γ are without the shift of the longitudinal modes, which takes none above the highest.", "The zone's boundary is listed only where a wave doubles the cell. The softest mode there has 40% of its kinetic energy on Au, 35% on Bi and 24% on Gd, and moves the atoms mostly across the wavevector. Au moves furthest.", "The spectrum has no gap wider than 6 cm⁻¹.", "The forces are those of its calculated antiferromagnetic order at 0 K."]}, "run_times": {"this_property": ["r²SCAN+rVV10 single point, 278 runs (spin-polarised): from 5.2 min (40 atoms, 4×4×4 k-mesh) to 35 min (80 atoms, 32 k-points) on 16 vCPUs, summing to 70 h.", "PBEsol single point, 3 runs (40 atoms, spin-polarised): from 99 s (3×3×3 k-mesh) to 2.7 min (36 k-points) on 16 vCPUs, summing to 6.2 min.", "PBEsol relaxation (40 atoms, 3×3×3 k-mesh, spin-polarised, 5 steps): 3.8 min on 16 vCPUs (Intel Xeon).", "PBEsol single point with band energies, 4 runs (40 atoms, 36 k-points, spin-polarised): from 1.9 min (bands at 22 k-points) to 9.8 min (bands at 33 k-points) on 16 vCPUs, summing to 25 min.", "PBEsol DFPT permittivity and Born charges with their ground state (40 atoms, 36 k-points, spin-polarised): 4.4 h on 32 vCPUs (Intel Xeon).", "phonopy, phonon spectrum and thermal properties from given force constants (20 atoms): 5 s on 4 vCPUs (AMD EPYC).", "phonopy, phonon density of states from given force constants (20 atoms): 3 s on 4 vCPUs (AMD EPYC).", "phonopy, phonon dispersion from given force constants (20 atoms): 2 s on 4 vCPUs (AMD EPYC).", "Together these used 1267 vCPU-hours."]}}